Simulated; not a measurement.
{"material": "amorphous Hf₈₀La₂₀ oxide", "nominal_atomic_percent": {"Hf": 27.59, "La": 6.9, "O": 65.52}, "how_its_cells_were_made": "The learned potential PET-MAD-S 1.6 cooled 6 melts of about 100 atoms (starting temperature 4400 K) at 96 to 98 K/ps, with its pressure corrected to DFT's, to 45% of their starting temperature, and then to 300 K in a few ps. VASP, in r²SCAN+rVV10 without spin, then relaxed each glass's atoms and volume at 0 K. Springs kept the hot anions from pairing. So fast a quench leaves more disorder than a real glass has, and the composition may really crystallise or unmix.", "cell": "Number 4 of 6. One cell's values scatter about the glass's.", "atoms_in_the_cell": {"Hf": 28, "La": 8, "O": 68}, "structure": {"method": "A learned potential's quench, last relaxed in r²SCAN+rVV10 by our DFT code.", "cubic_cell_side_angstrom": 11.032, "positions_angstrom": {"Hf": [[10.37, 5.47, 0.34], [2.29, 3.09, 10.85], [6.92, 10.89, 1.13], [5.33, 5.4, 5.17], [0.06, 9.9, 5.88], [10.7, 8.01, 9.26], [0.87, 4.93, 8.07], [1.44, 10.97, 10.64], [10.85, 4.06, 3.24], [7.76, 7.53, 10.6], [6.75, 2.81, 5.67], [2.53, 8.84, 8.4], [2.47, 5.98, 2.66], [5.4, 7.23, 8.03], [3.92, 8.7, 5.2], [3.69, 1.02, 5.81], [8.24, 8.95, 7.67], [3.67, 8.9, 0.44], [6.38, 2.52, 10.62], [4.2, 3.37, 8.2], [9.84, 2.46, 5.79], [7.21, 10.66, 4.99], [5.39, 10.58, 8.64], [6.59, 8.25, 2.68], [10.14, 2.02, 0.66], [2.4, 3.8, 5.23], [1.08, 1.36, 7.81], [1.2, 6.91, 5.77]], "La": [[8.86, 6.75, 5.34], [4.59, 5.61, 10.77], [7.53, 5.07, 2.3], [10.0, 9.09, 2.22], [4.57, 2.84, 2.5], [1.64, 0.5, 3.03], [8.75, 0.98, 8.79], [8.07, 4.78, 8.55]], "O": [[3.93, 7.66, 9.55], [7.88, 9.09, 0.88], [6.23, 3.06, 8.63], [7.1, 7.47, 6.86], [0.53, 5.79, 1.98], [10.27, 0.67, 6.79], [4.71, 3.46, 6.07], [10.04, 7.6, 0.2], [10.88, 10.46, 4.0], [9.54, 4.02, 1.65], [7.54, 10.27, 3.02], [6.52, 8.81, 9.13], [5.83, 9.09, 4.53], [10.76, 5.81, 9.44], [5.61, 1.35, 1.21], [2.97, 4.36, 1.38], [6.47, 6.27, 9.51], [2.74, 7.45, 4.12], [2.34, 1.44, 0.92], [4.51, 6.92, 6.15], [5.29, 9.47, 1.47], [2.31, 9.91, 1.35], [4.36, 3.09, 10.3], [4.7, 5.28, 8.18], [3.37, 7.09, 1.28], [9.29, 4.15, 4.45], [5.7, 1.06, 5.2], [6.31, 3.68, 3.91], [6.34, 6.95, 1.08], [8.46, 7.43, 3.03], [10.97, 0.03, 1.05], [8.37, 1.18, 1.01], [1.37, 7.18, 8.09], [1.22, 5.25, 4.25], [10.81, 1.19, 9.87], [10.99, 3.14, 7.58], [1.97, 8.79, 6.26], [7.06, 10.68, 7.28], [4.52, 1.08, 7.7], [6.1, 6.52, 3.75], [3.71, 4.83, 3.93], [3.11, 2.14, 4.21], [0.17, 2.31, 2.39], [8.71, 9.47, 5.64], [3.69, 10.22, 9.84], [6.08, 4.01, 0.93], [0.35, 3.66, 10.92], [1.68, 0.36, 6.1], [8.78, 7.23, 8.83], [3.5, 10.51, 4.53], [2.56, 2.58, 6.93], [6.59, 0.46, 10.04], [8.4, 2.92, 10.14], [7.0, 4.88, 6.16], [9.28, 9.69, 9.3], [8.25, 1.47, 4.91], [2.27, 5.25, 6.59], [8.42, 5.63, 0.03], [4.37, 9.22, 7.32], [10.3, 8.54, 7.25], [10.66, 5.78, 6.56], [8.36, 2.86, 7.05], [2.22, 1.59, 9.43], [0.59, 2.87, 4.86], [1.22, 10.41, 8.46], [10.88, 7.9, 4.69], [1.42, 8.79, 10.24], [2.46, 4.33, 9.18]]}}, "density": {"method": "The volume that VASP's r²SCAN+rVV10 gave after the learned potential's quench.", "known_error": "It was 4% from the measured density (root mean square) in 45 oxide glasses and dense films.", "g_per_cm3": 8.9}, "thermal_conductivity": {"method": "Calculated by the harmonic theory of Allen and Feldman, in r²SCAN+rVV10 without spin, by our plane-wave PAW DFT code. That relaxed the cell's atoms again at its volume, to 0.003 eV/Å, and found its force constants by perturbation theory, at 500 eV and Γ. They were interpolated to 4×4×4 wavevectors, with the long-ranged forces of the Born charges. A mode's diffusivity sums its couplings to the others by the heat flux, and we gave that sum's delta function a Gaussian's standard deviation of 1 meV, which is four spacings of the lower half of the modes. The modes have Bose–Einstein statistics, and the structure is frozen at every temperature. Anharmonicity, the long free paths of sound waves, any electrons' heat and a film's interfaces are left out.", "known_error": "It usually reads low, and it failed its check on films. For about 55 bulk oxide glasses at room temperature, it gave a median 0.8 of the measured value, and 0.65 to 1.1 for eight in ten. About a quarter of those were measured as diffusivities, which we multiplied by our own heat capacities. For 19 oxide and nitride films the median was 0.8 too, but that range was 0.5 to 1.6, and it predicted the changes between one laboratory's films no better than assuming none. In–Zn and In–Ga–Zn oxides read 0.45 to 0.75, and no oxide of Hf or Zr could be checked. Other temperatures are nearly unchecked, and the cold values can be much lower still, as Si₃N₄'s was at 100 K.", "cautions": ["Some of these results are doubtful; see the notes after them."], "at_300_k_w_per_m_k": 0.836, "along_x_y_and_z_at_300_k_w_per_m_k": [0.801, 0.895, 0.812], "by_temperature_w_per_m_k": {"100 K": 0.423, "150 K": 0.579, "200 K": 0.695, "250 K": 0.778, "300 K": 0.836, "400 K": 0.908, "500 K": 0.947, "600 K": 0.97}, "notes_on_the_results": {"cautions": ["In this cell, the Bragg reflections are near or over our limit for a glass, so there may be some crystalline order."]}}, "dielectric_response": {"method": "Perturbation theory in r²SCAN+rVV10 by our DFT code, on a shifted 2×2×2 mesh, with the ions' part from the harmonic modes at Γ. One soft mode can dominate that part in a cell.", "known_error": "These weren't themselves checked against measurements. In 356 oxide cells both constants were a median 2% above those of a method in VASP, whose static constant erred by about 25% against measured oxides. That one was 1.6 to 1.8 times too high for five of nine films with much La or Zr, and only 0.4 to 0.6 of the four highest measured constants, those of Nb₂O₅, SrTa₂O₆, LaLuO₃ and a bismuth borate.", "electronic_dielectric_constant": 4.43, "static_dielectric_constant": 22.0, "mean_born_charges_e": {"Hf": 4.96, "La": 4.29, "O": -2.55}}, "run_times": ["r²SCAN+rVV10 relaxation, perturbation theory with a field and Allen–Feldman sums in our DFT code (104 atoms): 933 s on 16 vCPUs (AMD EPYC)."]}